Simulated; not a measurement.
{"material": "amorphous Sn₅₁Zn₃₅In₁₄ oxide", "nominal_atomic_percent": {"In": 5.43, "O": 61.24, "Sn": 19.77, "Zn": 13.57}, "how_its_cells_were_made": "The learned potential PET-MAD-S 1.6 cooled 6 melts of about 102 atoms (starting temperature 3300 to 3700 K) at 73 to 82 K/ps, with its pressure corrected to DFT's, to 45% of their starting temperature, and then to 300 K in a few ps. VASP, in r²SCAN+rVV10 without spin, then relaxed each glass's atoms and volume at 0 K. Springs kept the hot anions from pairing. So fast a quench leaves more disorder than a real glass has, and the composition may really crystallise or unmix.", "cell": "Number 3 of 6. One cell's values scatter about the glass's.", "atoms_in_the_cell": {"In": 4, "O": 59, "Sn": 20, "Zn": 13}, "structure": {"method": "A learned potential's quench, last relaxed in r²SCAN+rVV10 by our DFT code.", "cubic_cell_side_angstrom": 10.693, "positions_angstrom": {"In": [[6.7, 9.8, 6.61], [1.5, 1.6, 9.6], [8.95, 3.43, 9.33], [3.82, 9.63, 4.58]], "O": [[9.71, 6.56, 2.37], [5.33, 9.56, 0.28], [9.74, 5.06, 10.21], [2.65, 3.42, 8.65], [8.45, 7.68, 0.29], [4.27, 4.26, 0.21], [3.22, 1.82, 0.29], [7.51, 1.03, 7.4], [1.14, 8.62, 6.32], [7.87, 8.67, 2.8], [8.99, 7.35, 5.14], [3.05, 9.09, 2.79], [10.18, 10.53, 1.44], [3.06, 8.71, 8.94], [10.32, 2.14, 8.55], [5.51, 0.27, 4.97], [2.54, 0.37, 5.67], [8.69, 10.26, 9.63], [6.17, 3.52, 2.52], [6.29, 7.89, 5.91], [3.63, 3.07, 3.42], [0.86, 10.53, 8.48], [3.27, 5.65, 6.04], [8.95, 9.3, 7.18], [5.78, 3.6, 8.48], [4.68, 6.92, 0.57], [4.85, 6.42, 8.51], [5.85, 1.51, 10.23], [4.0, 8.93, 6.49], [9.48, 4.47, 4.85], [10.35, 0.59, 5.95], [10.23, 2.01, 3.7], [1.94, 1.0, 3.04], [0.01, 5.72, 7.13], [3.52, 0.77, 8.6], [1.82, 6.43, 9.97], [6.56, 8.99, 8.58], [7.18, 2.51, 4.88], [8.23, 3.9, 7.41], [7.06, 6.04, 2.52], [2.01, 10.2, 0.24], [7.07, 5.44, 5.25], [0.77, 8.2, 1.26], [10.49, 7.93, 9.06], [0.01, 9.23, 3.58], [8.09, 10.21, 4.91], [9.13, 3.99, 2.19], [5.53, 8.65, 3.48], [0.62, 2.37, 0.65], [4.82, 2.91, 6.02], [5.41, 0.91, 2.49], [1.79, 3.39, 5.4], [1.28, 6.18, 4.3], [8.02, 6.49, 8.14], [1.56, 4.27, 2.57], [4.36, 5.84, 3.22], [8.36, 2.26, 0.23], [6.91, 4.94, 0.09], [7.94, 1.06, 2.47]], "Sn": [[9.61, 0.39, 7.98], [7.05, 7.22, 4.2], [8.53, 5.69, 0.99], [9.58, 8.56, 1.85], [4.3, 2.71, 9.54], [6.65, 2.8, 6.86], [6.63, 2.07, 1.25], [9.76, 1.85, 1.72], [1.2, 1.6, 4.82], [8.84, 5.65, 6.39], [5.2, 2.2, 4.15], [5.35, 5.3, 1.57], [10.04, 9.09, 5.44], [2.86, 4.88, 4.09], [8.53, 8.26, 9.0], [10.61, 5.05, 3.34], [2.53, 9.96, 7.42], [6.78, 10.27, 3.34], [1.4, 9.99, 2.16], [1.44, 8.4, 10.06]], "Zn": [[4.65, 7.0, 6.66], [4.98, 8.13, 9.54], [3.53, 5.76, 9.85], [6.75, 10.49, 9.87], [3.86, 10.67, 10.49], [1.43, 6.66, 6.17], [3.07, 3.79, 6.84], [2.33, 2.64, 1.81], [6.47, 5.48, 8.9], [0.26, 5.94, 8.99], [8.79, 1.37, 4.82], [7.75, 4.19, 3.81], [4.55, 8.39, 1.77]]}}, "density": {"method": "The volume that VASP's r²SCAN+rVV10 gave after the learned potential's quench.", "known_error": "It was 4% from the measured density (root mean square) in 45 oxide glasses and dense films.", "g_per_cm3": 6.28}, "thermal_conductivity": {"method": "Calculated by the harmonic theory of Allen and Feldman, in r²SCAN+rVV10 without spin, by our plane-wave PAW DFT code. That relaxed the cell's atoms again at its volume, to 0.003 eV/Å, and found its force constants by perturbation theory, at 500 eV and Γ. They were interpolated to 4×4×4 wavevectors, with the long-ranged forces of the Born charges. A mode's diffusivity sums its couplings to the others by the heat flux, and we gave that sum's delta function a Gaussian's standard deviation of 1.1 meV, which is four spacings of the lower half of the modes. The modes have Bose–Einstein statistics, and the structure is frozen at every temperature. Anharmonicity, the long free paths of sound waves, any electrons' heat and a film's interfaces are left out.", "known_error": "It usually reads low, and it failed its check on films. For about 55 bulk oxide glasses at room temperature, it gave a median 0.8 of the measured value, and 0.65 to 1.1 for eight in ten. About a quarter of those were measured as diffusivities, which we multiplied by our own heat capacities. For 19 oxide and nitride films the median was 0.8 too, but that range was 0.5 to 1.6, and it predicted the changes between one laboratory's films no better than assuming none. In–Zn and In–Ga–Zn oxides read 0.45 to 0.75, and no oxide of Hf or Zr could be checked. Other temperatures are nearly unchecked, and the cold values can be much lower still, as Si₃N₄'s was at 100 K.", "at_300_k_w_per_m_k": 0.757, "along_x_y_and_z_at_300_k_w_per_m_k": [0.743, 0.72, 0.808], "by_temperature_w_per_m_k": {"100 K": 0.422, "150 K": 0.555, "200 K": 0.648, "250 K": 0.712, "300 K": 0.757, "400 K": 0.812, "500 K": 0.842, "600 K": 0.859}}, "dielectric_response": {"method": "Perturbation theory in r²SCAN+rVV10 by our DFT code, on a shifted 2×2×2 mesh, with the ions' part from the harmonic modes at Γ. One soft mode can dominate that part in a cell.", "known_error": "These weren't themselves checked against measurements. In 356 oxide cells both constants were a median 2% above those of a method in VASP, whose static constant erred by about 25% against measured oxides. That one was 1.6 to 1.8 times too high for five of nine films with much La or Zr, and only 0.4 to 0.6 of the four highest measured constants, those of Nb₂O₅, SrTa₂O₆, LaLuO₃ and a bismuth borate.", "electronic_dielectric_constant": 4.27, "static_dielectric_constant": 13.5, "mean_born_charges_e": {"In": 3.28, "O": -2.06, "Sn": 4.0, "Zn": 2.18}}, "run_times": ["r²SCAN+rVV10 relaxation, perturbation theory with a field and Allen–Feldman sums in our DFT code (96 atoms): 644 s on 16 vCPUs (AMD EPYC)."]}